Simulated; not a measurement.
{"material": "amorphous SiO₂/largely crystalline HfO₂ with an oxide layer of Po, at 3.6×10¹⁴ cations/cm²", "family": "thinner and thicker dipole layers between amorphous silica and largely crystalline hafnia", "design": {"dopant": "Po", "codopant": null, "share": 50, "cations": 4}, "added_cations_1e14_per_cm2": {"Po": 3.63}, "method": "Learned potentials made this structure. NEP89 quenched the two films, and PET-MAD relaxed them, and then, with every mass set to 25 u, melted the middle of the stack at 5000 K, held it at 3200 K for 4.5 ps, cooled it to 1400 K in 9 ps and then to 100 K, and relaxed it. r²SCAN at 500 eV (PAW, Γ point, dipole correction) then relaxed it for up to 12 steps, towards 0.12 eV/Å. Atoms tagged 0 stayed where the potentials put them, and those tagged 2 moved as one body. The undoped stacks' and crystalline oxides' values were calculated beforehand in the DFT code, with the same PAW files. A threshold shift is the vacuum step of a blank, which is the same stack with a layer of HfO₂, less this stack's. The blank's layer has as many cations as this one. What HSE06 adds to the blank is taken from a blank with eight. No cell was tested for whether bonds still join the silica to the hafnia.", "check_against_measurements": "At this dose the method failed its check. With La, Al and Y, mean shifts from the blank were 0.165 V off, where predicting no shift gives 0.166, though the three came out in the measured order. From the stack with no layer, which wasn't the check's zero, they were 0.05 V off. The measured values were interpolated or scaled from other doses, and the other elements and quantities are unchecked at this one. No measured shift was compared for Po.", "limits": "There is no silicon channel, gate metal or fixed charge, and the layer was put at the interface by hand. The potentials have no explicit long-range electrostatics. PET-MAD's energies favour large dipoles more than r²SCAN's do, so it probably exaggerates differences between layers. The slab's free faces can set its gap. The melt's height is fixed by an assumed volume for each oxide, which the added thickness mostly repeats.", "note": "This is one small glass. Its step scatters from glass to glass by 0.6 to 1.2 V, depending on the layer, so only the mean of many is a prediction. A state's shares are as the DFT code divides it among the atoms, and another division would give other shares.", "zero_of_the_shifts": "The blank only adds HfO₂ to HfO₂, which should shift nothing, yet its vacuum step lies 0.21 ± 0.05 V from that of the stack with no layer, for an unknown cause. So the zero of these shifts is unsure by about that much, and those from the blank were mostly more negative than the measured ones.", "threshold_shift_of_all_cells_V": {"mean": -0.795, "standard_error": 0.072, "cells": 125, "mean_from_the_stack_with_no_layer": -0.567}, "r2SCAN": {"vacuum_step_hafnia_less_silica_eV": 0.161, "slab_gap_eV": 2.621, "highest_filled_state_shares": {"O": 0.95, "Si": 0.0, "Hf": 0.05, "Po": 0.0}, "lowest_empty_state_shares": {"O": 0.47, "Si": 0.04, "Hf": 0.0, "Po": 0.49}, "threshold_shift_V": -1.349, "largest_force_left_eV_per_angstrom": 0.051, "dopants": {"Po": {"effective_coordination_number": 3.69, "oxygen_bond_angstrom": 2.066, "share_of_its_oxygens_on_Si": 0.57, "share_of_its_oxygens_on_Hf": 0.43}}, "Si_O_Si_bridges": 40, "oxygens_on_one_Si": 16, "O_O_bonds": 0}, "structure_from_the_learned_potentials": {"cell_angstrom": [10.5, 10.5, 28.0], "elements": "O O O O O O Si O O O O O Si Si O O Si O O Si O O Si Si O O O Si O Si Si O O O O O Si O O O Si O O Si Si Si O Si Si Si Si Si O O Si Si O O O O O Si O O Si O O O O O O O Hf O Hf Hf O Hf Hf Hf O Hf O O O O O O O Hf Hf O Hf Hf O O O O Hf O O O Hf O O O O Hf O O O O O Hf O O O Hf Hf Hf O Hf O O O Hf Hf O O O O O O O O O O Hf Hf O O O Hf O O O O Po O O O Po Po O O Po", "tags": "110111010000111101000011111101010110011010100010111110011111100110000001211121212222122121212111212211212112111221112111122221221122122221211122111111111111", "positions_angstrom": [[7.514, 6.198, 11.267], [3.254, 1.441, 17.312], [5.738, 10.232, 6.23], [7.916, 2.378, 14.931], [2.583, 5.217, 9.87], [3.088, 0.17, 10.651], [6.43, 6.566, 7.459], [8.179, 6.952, 13.766], [1.25, 0.537, 7.344], [0.655, 1.933, 5.223], [3.642, 8.702, 6.669], [6.142, 5.999, 8.98], [6.877, 2.653, 16.096], [6.374, 5.363, 10.481], [10.032, 1.376, 9.04], [3.181, 7.364, 11.492], [0.728, 7.141, 7.86], [5.063, 1.868, 10.001], [9.621, 7.134, 5.313], [8.644, 1.46, 8.198], [10.139, 5.967, 7.617], [3.02, 0.403, 5.551], [3.672, 7.795, 13.001], [0.168, 3.973, 12.709], [1.572, 6.952, 19.196], [6.218, 1.218, 16.594], [0.298, 2.817, 13.816], [4.196, 3.456, 15.383], [0.461, 9.756, 5.118], [3.643, 6.443, 10.279], [0.999, 1.764, 8.38], [4.854, 5.587, 10.985], [2.16, 6.698, 7.207], [0.884, 7.446, 9.46], [9.31, 4.81, 12.719], [4.944, 6.432, 6.744], [1.363, 0.512, 5.727], [7.527, 2.446, 8.831], [0.991, 0.444, 15.123], [7.773, 0.113, 7.972], [4.366, 0.386, 9.689], [8.379, 9.39, 5.801], [2.674, 6.978, 14.005], [7.14, 9.61, 6.858], [4.124, 10.233, 6.608], [3.674, 7.267, 7.379], [6.665, 3.782, 10.76], [10.28, 2.947, 6.208], [0.095, 8.227, 10.676], [0.517, 1.187, 13.797], [2.299, 10.126, 11.956], [8.716, 6.312, 12.403], [3.654, 4.48, 14.238], [0.056, 8.493, 7.264], [9.87, 8.713, 5.811], [6.651, 2.268, 10.172], [1.536, 4.904, 12.833], [1.672, 0.977, 12.62], [5.176, 7.44, 13.375], [3.27, 9.38, 13.022], [9.928, 7.138, 11.699], [9.252, 5.818, 6.261], [8.962, 2.128, 6.746], [7.375, 1.029, 10.991], [2.317, 5.423, 14.2], [9.746, 4.379, 5.617], [3.961, 7.389, 8.974], [6.796, 8.162, 7.522], [7.65, 5.815, 6.666], [4.055, 0.388, 8.102], [0.745, 3.134, 7.523], [0.484, 3.411, 11.177], [5.21, 6.823, 21.352], [0.121, 1.951, 17.136], [5.028, 5.681, 17.415], [0.028, 8.228, 18.784], [5.209, 2.939, 22.825], [6.936, 0.883, 18.524], [3.459, 4.235, 22.455], [3.46, 2.876, 18.699], [1.71, 2.94, 22.828], [6.961, 9.486, 22.453], [10.46, 0.456, 21.067], [6.959, 2.986, 20.871], [5.175, 9.638, 17.938], [5.212, 8.192, 22.823], [5.209, 0.132, 22.877], [8.127, 7.754, 16.366], [3.457, 2.985, 20.87], [4.477, 0.159, 16.09], [3.46, 9.486, 22.453], [8.67, 1.71, 19.316], [6.957, 4.236, 22.455], [7.318, 4.236, 19.092], [5.2, 1.647, 19.284], [8.733, 7.298, 19.243], [3.46, 0.458, 21.063], [5.083, 4.269, 18.883], [8.707, 6.822, 21.353], [10.463, 8.236, 20.867], [1.68, 1.723, 19.272], [5.636, 9.824, 14.709], [10.46, 9.483, 22.454], [8.147, 9.697, 14.979], [3.461, 5.708, 21.066], [0.123, 7.028, 17.088], [6.996, 5.762, 17.923], [1.709, 6.822, 21.351], [3.572, 4.092, 16.792], [1.369, 5.236, 15.455], [1.666, 4.142, 18.578], [8.71, 8.191, 22.824], [8.709, 0.132, 22.882], [7.027, 7.9, 18.212], [5.74, 7.289, 16.318], [5.792, 3.858, 15.743], [10.46, 2.983, 20.873], [1.42, 0.46, 17.238], [10.437, 2.921, 18.784], [1.622, 5.724, 17.392], [9.223, 4.491, 18.954], [5.211, 1.572, 21.352], [3.461, 8.235, 20.868], [1.709, 5.381, 22.878], [5.209, 5.382, 22.88], [6.598, 8.045, 14.675], [1.709, 1.572, 21.355], [8.711, 2.941, 22.828], [3.29, 6.786, 17.287], [5.145, 7.149, 19.049], [8.706, 5.381, 22.881], [6.958, 5.708, 21.065], [7.391, 9.236, 12.505], [6.963, 8.236, 20.868], [1.709, 8.19, 22.822], [6.962, 0.46, 21.065], [1.71, 0.131, 22.88], [3.494, 8.54, 18.415], [10.458, 4.236, 22.457], [1.707, 9.535, 18.807], [2.944, 9.452, 16.589], [7.826, 9.688, 18.441], [8.711, 1.573, 21.356], [10.457, 5.708, 21.067], [2.205, 2.182, 9.36], [10.26, 9.56, 17.165], [9.635, 0.591, 13.149], [7.647, 0.634, 13.635], [9.47, 9.192, 10.061], [7.445, 2.955, 17.574], [1.116, 9.128, 11.538], [7.394, 9.383, 10.521], [9.829, 8.418, 15.537], [4.162, 1.928, 14.958], [5.361, 9.701, 10.036], [2.507, 3.455, 10.918]]}, "structure_after_r2SCAN": {"cell_angstrom": [10.5, 10.5, 28.0], "elements": "O O O O O O Si O O O O O Si Si O O Si O O Si O O Si Si O O O Si O Si Si O O O O O Si O O O Si O O Si Si Si O Si Si Si Si Si O O Si Si O O O O O Si O O Si O O O O O O O Hf O Hf Hf O Hf Hf Hf O Hf O O O O O O O Hf Hf O Hf Hf O O O O Hf O O O Hf O O O O Hf O O O O O Hf O O O Hf Hf Hf O Hf O O O Hf Hf O O O O O O O O O O Hf Hf O O O Hf O O O O Po O O O Po Po O O Po", "tags": "110111010000111101000011111101010110011010100010111110011111100110000001211121212222122121212111212211212112111221112111122221221122122221211122111111111111", "positions_angstrom": [[7.499, 6.31, 11.252], [3.268, 1.728, 17.246], [5.738, 10.232, 6.23], [7.893, 2.635, 14.867], [2.6, 5.232, 9.918], [3.108, 0.271, 10.627], [6.43, 6.566, 7.459], [8.145, 7.123, 13.748], [1.25, 0.537, 7.344], [0.655, 1.933, 5.223], [3.642, 8.702, 6.669], [6.142, 5.999, 8.98], [6.872, 2.942, 16.05], [6.377, 5.421, 10.497], [10.032, 1.373, 9.037], [3.191, 7.463, 11.47], [0.728, 7.141, 7.86], [5.096, 1.909, 9.958], [9.621, 7.134, 5.313], [8.644, 1.46, 8.198], [10.139, 5.967, 7.617], [3.02, 0.403, 5.551], [3.669, 7.962, 12.967], [0.15, 4.172, 12.692], [1.585, 7.276, 19.148], [6.227, 1.507, 16.55], [0.343, 3.013, 13.778], [4.195, 3.704, 15.326], [0.461, 9.756, 5.118], [3.638, 6.474, 10.305], [0.999, 1.764, 8.38], [4.866, 5.645, 11.014], [2.16, 6.698, 7.207], [0.868, 7.467, 9.455], [9.256, 4.944, 12.714], [4.944, 6.432, 6.744], [1.363, 0.512, 5.727], [7.541, 2.489, 8.79], [1.015, 0.665, 15.074], [7.773, 0.113, 7.972], [4.397, 0.425, 9.681], [8.379, 9.39, 5.801], [2.677, 7.177, 13.987], [7.14, 9.61, 6.858], [4.124, 10.233, 6.608], [3.674, 7.267, 7.379], [6.692, 3.84, 10.75], [10.28, 2.947, 6.208], [0.072, 8.303, 10.636], [0.506, 1.379, 13.752], [2.256, 10.263, 11.905], [8.682, 6.45, 12.412], [3.599, 4.675, 14.157], [0.056, 8.493, 7.264], [9.87, 8.713, 5.811], [6.671, 2.334, 10.136], [1.478, 5.138, 12.807], [1.632, 1.136, 12.529], [5.193, 7.688, 13.311], [3.218, 9.533, 12.976], [9.907, 7.262, 11.706], [9.252, 5.818, 6.261], [8.962, 2.128, 6.746], [7.414, 1.119, 10.949], [2.274, 5.632, 14.173], [9.746, 4.379, 5.617], [3.961, 7.389, 8.974], [6.796, 8.162, 7.522], [7.65, 5.815, 6.666], [4.055, 0.388, 8.102], [0.745, 3.134, 7.523], [0.457, 3.585, 11.163], [5.212, 7.158, 21.304], [0.122, 2.245, 17.08], [5.021, 5.983, 17.37], [0.041, 8.552, 18.757], [5.211, 3.274, 22.778], [6.954, 1.209, 18.497], [3.462, 4.57, 22.408], [3.479, 3.167, 18.652], [1.712, 3.275, 22.78], [6.963, 9.821, 22.405], [10.462, 0.791, 21.019], [6.962, 3.32, 20.823], [5.141, 9.928, 17.9], [5.214, 8.526, 22.776], [5.212, 0.466, 22.83], [8.109, 7.995, 16.341], [3.46, 3.319, 20.823], [4.477, 0.41, 16.086], [3.462, 9.82, 22.405], [8.678, 2.04, 19.258], [6.96, 4.57, 22.408], [7.335, 4.566, 19.049], [5.198, 1.96, 19.224], [8.742, 7.625, 19.192], [3.462, 0.792, 21.016], [5.078, 4.577, 18.827], [8.71, 7.156, 21.306], [10.465, 8.571, 20.819], [1.685, 2.029, 19.208], [5.667, 10.112, 14.664], [10.462, 9.818, 22.407], [8.164, 9.983, 15.024], [3.463, 6.043, 21.019], [0.139, 7.345, 17.049], [6.983, 6.082, 17.879], [1.712, 7.156, 21.303], [3.586, 4.362, 16.723], [1.332, 5.482, 15.437], [1.678, 4.439, 18.527], [8.712, 8.525, 22.777], [8.712, 0.467, 22.835], [7.032, 8.207, 18.217], [5.691, 7.571, 16.231], [5.79, 4.126, 15.645], [10.463, 3.318, 20.826], [1.428, 0.766, 17.21], [10.442, 3.227, 18.735], [1.614, 6.023, 17.368], [9.236, 4.81, 18.874], [5.213, 1.907, 21.305], [3.463, 8.57, 20.821], [1.712, 5.716, 22.831], [5.212, 5.716, 22.832], [6.61, 8.305, 14.646], [1.712, 1.906, 21.307], [8.713, 3.276, 22.78], [3.28, 7.06, 17.256], [5.141, 7.465, 19.003], [8.708, 5.716, 22.834], [6.96, 6.042, 21.018], [7.411, 9.419, 12.574], [6.966, 8.571, 20.82], [1.712, 8.525, 22.774], [6.964, 0.794, 21.018], [1.713, 0.466, 22.833], [3.474, 8.821, 18.403], [10.461, 4.57, 22.41], [1.706, 9.855, 18.783], [2.933, 9.718, 16.554], [7.816, 10.009, 18.352], [8.714, 1.908, 21.309], [10.46, 6.043, 21.02], [2.163, 2.246, 9.38], [10.255, 9.868, 17.129], [9.603, 0.82, 13.132], [7.618, 0.864, 13.686], [9.414, 9.199, 9.987], [7.433, 3.282, 17.515], [1.088, 9.266, 11.436], [7.394, 9.477, 10.612], [9.812, 8.683, 15.57], [4.177, 2.175, 14.889], [5.386, 9.735, 10.033], [2.442, 3.482, 10.946]]}, "run_times": ["melt and quench of 2 cells with the learned potential PET-MAD, 64 runs (156 atoms): 1,996 to 5,693 s each on 4 vCPUs (AMD EPYC, Intel Xeon).", "r²SCAN relaxation, 128 runs (156 atoms): 351 to 2,498 s each on 16 vCPUs (AMD EPYC, Intel Xeon).", "HSE06 single point, 4 runs (156 atoms): 860 to 1,402 s each on 16 vCPUs (AMD EPYC, Intel Xeon)."]}